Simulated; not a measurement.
{"formula": "PrBS3", "space_group": "Pna2_1", "property": "infrared spectrum", "method": {"name": "r²SCAN, from the harmonic vibrations at Γ and the Born charges", "program": "our DFT code", "known_error": "In our tests of r²SCAN on 200 measured infrared and Raman lines of 41 crystals, half of the frequencies were within 1.6% and nine in ten within 7%, soft ones worst, but no intensity was compared with a measurement; none of those tests used our PAW files with 4f in the core."}, "notes": ["By symmetry, the optical modes are 15A2, seen in Raman spectra alone; and 14A1 + 14B1 + 14B2, seen in both Raman and infrared spectra.", "Only a few kinds of bond are examined in naming a mode's motion, so it may also stretch others.", "The lines are at their harmonic, transverse frequencies. Stability away from Γ wasn't calculated. Intensities are areas, averaged over directions and for a mole of the formula as it's written. A relative one has the largest as 100, and is null where symmetry forbids the line. Brackets give the direction of the field that is absorbed. Only the main shares of the kinetic energy are given.", "The remaining notes are on the crystal's structure and ground state.", "Pr is calculated as trivalent, with its 4f electrons held in the core, so their moment and levels are left out. Its PAW file is pslibrary's, regenerated with an added f projector that was set by agreement with VASP.", "The gap in r²SCAN is usually too narrow, but the 4f levels that are left out, above all Pr's and Tb's, can really lie inside a wide gap, and make the real one narrower still."], "caution": "Some of these results are doubtful; see the notes after them.", "structure": {"cell": {"a": 7.676, "b": 6.034, "c": 8.99}, "sites": [["Pr", "4a", 0.1144, 0.0713, 0], ["B", "4a", 0.146, 0.5963, 0.1715], ["S", "4a", -0.0017, 0.4039, 0.5133], ["S", "4a", 0.1725, 0.8348, 0.2937], ["S", "4a", 0.2041, 0.8665, 0.7022]], "relaxed_in": "r²SCAN", "starting_structure": "a measured one from the Crystallography Open Database"}, "values": {"infrared_active_lines": 42, "strongest_line_cm-1": 813, "its_intensity_km_per_mol": 550, "total_intensity_km_per_mol": 2659, "highest_polar_longitudinal_frequency_cm-1": 891, "lines": [{"frequency_cm-1": 73, "symmetry": "A1 (∥ c)", "relative_intensity": 0, "raman_active": true, "kinetic_energy": "Pr 92%"}, {"frequency_cm-1": 76, "symmetry": "A2", "relative_intensity": null, "raman_active": true, "kinetic_energy": "Pr 91%"}, {"frequency_cm-1": 78, "symmetry": "B2 (∥ b)", "relative_intensity": 0, "raman_active": true, "kinetic_energy": "Pr 77%, S 21%"}, {"frequency_cm-1": 83, "symmetry": "A1 (∥ c)", "relative_intensity": 0, "raman_active": true, "kinetic_energy": "Pr 87%"}, {"frequency_cm-1": 91, "symmetry": "A2", "relative_intensity": null, "raman_active": true, "kinetic_energy": "Pr 70%, S 28%"}, {"frequency_cm-1": 94, "symmetry": "B1 (∥ a)", "relative_intensity": 1, "raman_active": true, "kinetic_energy": "Pr 86%"}, {"frequency_cm-1": 95, "symmetry": "B2 (∥ b)", "relative_intensity": 23, "raman_active": true, "kinetic_energy": "S 52%, Pr 45%", "motion": "stretches Pr–S"}, {"frequency_cm-1": 108, "symmetry": "A2", "relative_intensity": null, "raman_active": true, "kinetic_energy": "Pr 90%"}, {"frequency_cm-1": 120, "symmetry": "B2 (∥ b)", "relative_intensity": 3, "raman_active": true, "kinetic_energy": "Pr 73%, S 26%"}, {"frequency_cm-1": 120, "symmetry": "A1 (∥ c)", "relative_intensity": 1, "raman_active": true, "kinetic_energy": "S 86%", "motion": "shifts BS₃ groups"}, {"frequency_cm-1": 123, "symmetry": "A2", "relative_intensity": null, "raman_active": true, "kinetic_energy": "S 81%", "motion": "shifts BS₃ groups"}, {"frequency_cm-1": 132, "symmetry": "B1 (∥ a)", "relative_intensity": 15, "raman_active": true, "kinetic_energy": "S 71%, Pr 23%", "motion": "stretches Pr–S"}, {"frequency_cm-1": 134, "symmetry": "B1 (∥ a)", "relative_intensity": 0, "raman_active": true, "kinetic_energy": "Pr 73%, S 25%"}, {"frequency_cm-1": 137, "symmetry": "B2 (∥ b)", "relative_intensity": 7, "raman_active": true, "kinetic_energy": "S 74%, Pr 20%"}, {"frequency_cm-1": 139, "symmetry": "A1 (∥ c)", "relative_intensity": 4, "raman_active": true, "kinetic_energy": "S 86%", "motion": "shifts BS₃ groups"}, {"frequency_cm-1": 144, "symmetry": "B1 (∥ a)", "relative_intensity": 12, "raman_active": true, "kinetic_energy": "S 61%, Pr 31%", "motion": "stretches Pr–S"}, {"frequency_cm-1": 146, "symmetry": "A1 (∥ c)", "relative_intensity": 18, "raman_active": true, "kinetic_energy": "S 65%, Pr 27%", "motion": "stretches Pr–S"}, {"frequency_cm-1": 151, "symmetry": "A2", "relative_intensity": null, "raman_active": true, "kinetic_energy": "S 87%", "motion": "turns BS₃ groups"}, {"frequency_cm-1": 153, "symmetry": "B1 (∥ a)", "relative_intensity": 9, "raman_active": true, "kinetic_energy": "S 86%", "motion": "turns BS₃ groups"}, {"frequency_cm-1": 159, "symmetry": "B2 (∥ b)", "relative_intensity": 1, "raman_active": true, "kinetic_energy": "S 87%", "motion": "shifts BS₃ groups"}, {"frequency_cm-1": 162, "symmetry": "A2", "relative_intensity": null, "raman_active": true, "kinetic_energy": "S 81%", "motion": "shifts BS₃ groups"}, {"frequency_cm-1": 169, "symmetry": "A2", "relative_intensity": null, "raman_active": true, "kinetic_energy": "S 88%", "motion": "shifts BS₃ groups"}, {"frequency_cm-1": 172, "symmetry": "A1 (∥ c)", "relative_intensity": 9, "raman_active": true, "kinetic_energy": "S 94%", "motion": "turns BS₃ groups"}, {"frequency_cm-1": 176, "symmetry": "B2 (∥ b)", "relative_intensity": 13, "raman_active": true, "kinetic_energy": "S 84%", "motion": "stretches Pr–S"}, {"frequency_cm-1": 176, "symmetry": "B1 (∥ a)", "relative_intensity": 0, "raman_active": true, "kinetic_energy": "S 82%"}, {"frequency_cm-1": 186, "symmetry": "A2", "relative_intensity": null, "raman_active": true, "kinetic_energy": "S 95%", "motion": "turns BS₃ groups"}, {"frequency_cm-1": 191, "symmetry": "A1 (∥ c)", "relative_intensity": 2, "raman_active": true, "kinetic_energy": "S 92%", "motion": "turns BS₃ groups"}, {"frequency_cm-1": 197, "symmetry": "B1 (∥ a)", "relative_intensity": 2, "raman_active": true, "kinetic_energy": "S 94%", "motion": "turns BS₃ groups"}, {"frequency_cm-1": 198, "symmetry": "B2 (∥ b)", "relative_intensity": 3, "raman_active": true, "kinetic_energy": "S 90%", "motion": "turns BS₃ groups"}, {"frequency_cm-1": 203, "symmetry": "A2", "relative_intensity": null, "raman_active": true, "kinetic_energy": "S 85%", "motion": "stretches Pr–S"}, {"frequency_cm-1": 212, "symmetry": "A1 (∥ c)", "relative_intensity": 17, "raman_active": true, "kinetic_energy": "S 84%", "motion": "turns BS₃ groups"}, {"frequency_cm-1": 223, "symmetry": "B2 (∥ b)", "relative_intensity": 0, "raman_active": true, "kinetic_energy": "S 94%", "motion": "turns BS₃ groups"}, {"frequency_cm-1": 228, "symmetry": "B1 (∥ a)", "relative_intensity": 0, "raman_active": true, "kinetic_energy": "S 93%", "motion": "turns BS₃ groups"}, {"frequency_cm-1": 273, "symmetry": "B2 (∥ b)", "relative_intensity": 17, "raman_active": true, "kinetic_energy": "S 94%", "motion": "bends BS₃ groups"}, {"frequency_cm-1": 273, "symmetry": "A2", "relative_intensity": null, "raman_active": true, "kinetic_energy": "S 95%", "motion": "bends BS₃ groups"}, {"frequency_cm-1": 282, "symmetry": "B1 (∥ a)", "relative_intensity": 0, "raman_active": true, "kinetic_energy": "S 95%", "motion": "bends BS₃ groups"}, {"frequency_cm-1": 284, "symmetry": "A1 (∥ c)", "relative_intensity": 4, "raman_active": true, "kinetic_energy": "S 94%", "motion": "bends BS₃ groups"}, {"frequency_cm-1": 307, "symmetry": "A1 (∥ c)", "relative_intensity": 11, "raman_active": true, "kinetic_energy": "S 95%", "motion": "bends BS₃ groups"}, {"frequency_cm-1": 315, "symmetry": "B1 (∥ a)", "relative_intensity": 3, "raman_active": true, "kinetic_energy": "S 97%", "motion": "bends BS₃ groups"}, {"frequency_cm-1": 318, "symmetry": "B2 (∥ b)", "relative_intensity": 0, "raman_active": true, "kinetic_energy": "S 95%", "motion": "bends BS₃ groups"}, {"frequency_cm-1": 333, "symmetry": "A2", "relative_intensity": null, "raman_active": true, "kinetic_energy": "S 97%", "motion": "bends BS₃ groups"}, {"frequency_cm-1": 430, "symmetry": "B2 (∥ b)", "relative_intensity": 0, "raman_active": true, "kinetic_energy": "B 74%, S 26%", "motion": "bends BS₃ groups"}, {"frequency_cm-1": 434, "symmetry": "A2", "relative_intensity": null, "raman_active": true, "kinetic_energy": "B 62%, S 38%", "motion": "bends BS₃ groups"}, {"frequency_cm-1": 434, "symmetry": "B1 (∥ a)", "relative_intensity": 4, "raman_active": true, "kinetic_energy": "B 68%, S 31%", "motion": "bends BS₃ groups"}, {"frequency_cm-1": 435, "symmetry": "A1 (∥ c)", "relative_intensity": 1, "raman_active": true, "kinetic_energy": "B 61%, S 39%", "motion": "bends BS₃ groups"}, {"frequency_cm-1": 458, "symmetry": "A2", "relative_intensity": null, "raman_active": true, "kinetic_energy": "S 76%, B 24%", "motion": "stretches B–S symmetrically"}, {"frequency_cm-1": 458, "symmetry": "B1 (∥ a)", "relative_intensity": 0, "raman_active": true, "kinetic_energy": "S 83%, B 17%", "motion": "stretches B–S symmetrically"}, {"frequency_cm-1": 461, "symmetry": "B2 (∥ b)", "relative_intensity": 0, "raman_active": true, "kinetic_energy": "S 88%", "motion": "stretches B–S symmetrically"}, {"frequency_cm-1": 462, "symmetry": "A1 (∥ c)", "relative_intensity": 0, "raman_active": true, "kinetic_energy": "S 74%, B 26%", "motion": "stretches B–S symmetrically"}, {"frequency_cm-1": 813, "symmetry": "B2 (∥ b)", "relative_intensity": 100, "raman_active": true, "kinetic_energy": "B 84%, S 16%", "motion": "stretches B–S antisymmetrically"}, {"frequency_cm-1": 816, "symmetry": "A1 (∥ c)", "relative_intensity": 22, "raman_active": true, "kinetic_energy": "B 85%", "motion": "stretches B–S antisymmetrically"}, {"frequency_cm-1": 821, "symmetry": "B1 (∥ a)", "relative_intensity": 36, "raman_active": true, "kinetic_energy": "B 84%, S 16%", "motion": "stretches B–S antisymmetrically"}, {"frequency_cm-1": 825, "symmetry": "A2", "relative_intensity": null, "raman_active": true, "kinetic_energy": "B 84%, S 16%", "motion": "stretches B–S antisymmetrically"}, {"frequency_cm-1": 855, "symmetry": "A1 (∥ c)", "relative_intensity": 91, "raman_active": true, "kinetic_energy": "B 85%, S 15%", "motion": "stretches B–S antisymmetrically"}, {"frequency_cm-1": 869, "symmetry": "A2", "relative_intensity": null, "raman_active": true, "kinetic_energy": "B 84%, S 16%", "motion": "stretches B–S antisymmetrically"}, {"frequency_cm-1": 875, "symmetry": "B1 (∥ a)", "relative_intensity": 52, "raman_active": true, "kinetic_energy": "B 84%, S 16%", "motion": "stretches B–S antisymmetrically"}, {"frequency_cm-1": 878, "symmetry": "B2 (∥ b)", "relative_intensity": 0, "raman_active": true, "kinetic_energy": "B 85%", "motion": "stretches B–S antisymmetrically"}]}, "ground_state": {"method": "r²SCAN", "program": "our DFT code", "energy_above_hull_meV_per_atom": 0, "magnetic_order_without_4f_moments": "none"}, "notes_on_the_results": {"notes": ["The second strongest line, at 855 cm⁻¹, is 91% as strong as the strongest, so a small error could make them change places.", "The Born charges, as means over directions and each element's atoms, are 4.09 for Pr, 1.65 for B and −1.91 for S. A line's dipole needn't follow from the mean Born charges, since their principal values run from −0.11 to 2.59 for B and from −2.77 to −0.90 for S."]}, "run_times": {"this_property": ["Our DFT code, r²SCAN DFPT Γ-point phonons, permittivity and Born charges with their ground state (20 atoms, 54 k-points, 96-point k-mesh for the field's response in a reduced basis): 11 min on 16 vCPUs (AMD EPYC)."]}}